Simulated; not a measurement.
{"formula": "TaCoRuSn", "space_group": "F-43m", "property": "magnetic ordering temperature, exchange couplings and magnons", "method": {"name": "r²SCAN linear response, with a classical Monte Carlo", "program": "The DFT code and UppASD 6.0.2"}, "notes": ["The spins are turned slightly, with all the electrons free to relax, and the energy is mapped on E = −Σ J e·e over pairs of unit vectors, so a positive J favours parallel spins.", "The magnons are from linear spin-wave theory without anisotropy.", "The Curie–Weiss temperature is much rougher than an ordering temperature, and can have the wrong sign where couplings compete.", "A coupling's neighbours are the number of such pairs that an atom of its first site has, on average.", "The values leave out spin–orbit coupling.", "The remaining notes are on the crystal's structure and ground state.", "r²SCAN puts the magnetic metals Cr, Fe and Co too low in energy beside many of their compounds, so one that has been made can seem unstable, most of all where that element is among its competing phases.", "In an intermetallic compound, boride, carbide or silicide of a transition metal, the gap in r²SCAN can be too wide as well as too narrow.", "r²SCAN can choose the wrong magnetic order, or give one to a crystal that really has none."], "structure": {"cell": {"a": 6.274}, "sites": [["Ta", "4a", 0, 0, 0], ["Co", "4c", 0.25, 0.25, 0.25], ["Ru", "4d", 0.75, 0.75, 0.75], ["Sn", "4b", 0.5, 0.5, 0.5]], "relaxed_in": "r²SCAN", "starting_structure": "a calculated one from the Open Quantum Materials Database"}, "values": {"curie_temperature_K": 267, "mean_field_temperature_K": 327, "curie_weiss_temperature_K": 210, "model_keeps_the_order": true, "magnon_bandwidth_meV": 534, "spin_wave_stiffness_meV_Å2": 410, "exchange_stiffness_pJ_per_m": 5.3, "mean_spins_with_what_they_induce_μB": {"Co": 1.86, "Ru": 0.31}, "chief_couplings": [{"pair": "Co–Ru", "distance_Å": 3.14, "neighbours": 6, "J_meV": 10.1}, {"pair": "Co–Ru", "distance_Å": 5.43, "neighbours": 4, "J_meV": 1.7}, {"pair": "Co–Ru", "distance_Å": 5.43, "neighbours": 4, "J_meV": 0.6}, {"pair": "Co–Co", "distance_Å": 4.44, "neighbours": 12, "J_meV": 2.1}, {"pair": "Co–Co", "distance_Å": 7.68, "neighbours": 24, "J_meV": 0.32}, {"pair": "Ru–Ru", "distance_Å": 4.44, "neighbours": 12, "J_meV": -0.9}]}, "ground_state": {"method": "r²SCAN", "program": "dft", "energy_above_hull_meV_per_atom": 22, "magnetic_order": "ferromagnetic"}, "notes_on_the_results": {"notes": ["In this calculation it is an insulator, with a gap of 0.41 eV. That is judged on a k-mesh, between whose points so narrow a gap may close. The spins of Ru are given the atoms' own moments, by Hirshfeld's partitioning, since the DFT code's figure for the moment that turns with each is much smaller, or of the other sign. The magnons depend on that choice, and are rough.", "All of one atom's couplings add up to: Co +104, Ru +57.8 meV. The model fades them out between 7 and 14 Å, and each sum is of the faded ones, though the chief couplings are given whole.", "In the model this order is stable against every small turn, so no spiral, canting or other order lies lower.", "The response is on a k-mesh of 432 points, with a smearing of 0.05 eV.", "Moments on 4d and 5d elements, here Ru, often shrink when they're turned far, which this model leaves out.", "With the same couplings, quantum spins that all had one S would have mean-field and Curie–Weiss temperatures (S + 1)/S times as large as these classical ones. But the model's moments differ in size, and if the real spins do too, no such factor holds."]}, "run_times": {"this_property": ["r²SCAN single point (4 atoms, 6×6×6 k-mesh, spin-polarised, light settings): 3 s on 4 vCPUs (AMD EPYC).", "r²SCAN single point with exchange couplings (4 atoms, 432 k-points, spin-polarised): 2.8 min on 4 vCPUs (Intel Xeon).", "UppASD, classical Heisenberg Monte Carlo temperature scan with the model's ground state and spin waves (2 spins and 364 couplings per cell, supercells of some thousands of spins): 3.5 min on 2 vCPUs (AMD EPYC).", "Together these used 18 vCPU-minutes."]}}